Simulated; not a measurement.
{"material": "amorphous SiO₂/largely crystalline HfO₂ with an oxide layer of 75% Sr and 25% Sc", "family": "dipole layers between amorphous silica and largely crystalline hafnia", "design": {"dopant": "Sc", "codopant": "Sr", "share": 75}, "added_cations_1e14_per_cm2": {"Sc": 1.81, "Sr": 5.44}, "method": "Learned potentials made this structure. NEP89 quenched the two films, and PET-MAD relaxed them, and then, with every mass set to 25 u, melted the middle of the stack at 5000 K, held it at 3200 K for 4.5 ps, cooled it to 1400 K in 9 ps and then to 100 K, and relaxed it. r²SCAN at 500 eV (PAW, Γ point, dipole correction) then relaxed it for up to 12 steps, towards 0.12 eV/Å. Atoms tagged 0 stayed where the potentials put them, and those tagged 2 moved as one body. The undoped stacks' and crystalline oxides' values were calculated beforehand in the DFT code, with the same PAW files. A threshold shift is the vacuum step of a blank, which is the same stack with a layer of HfO₂, less this stack's.", "check_against_measurements": "This method missed its check: for six elements, differences between mean shifts were 0.32 V off, where 0.25 was allowed and predicting no change gives 0.44. That supports a large change's direction, and not its size. The other quantities are unchecked. Measured with Sc alone, in other stacks: −0.05 V for a whole film of its oxide, with fixed charge taken out (Adachi et al., ECS Transactions 11(4), 157, 2007). Measured with Sr alone, in other stacks: the most negative of five caps of unknown dose (Kirsch et al., Applied Physics Letters, 2008), whose shifts were 0.25 to 0.6 V in size (Sivasubramani et al., VLSI Symposium 2007).", "limits": "There is no silicon channel, gate metal or fixed charge, and the layer was put at the interface by hand. The potentials have no explicit long-range electrostatics. PET-MAD's energies favour large dipoles more than r²SCAN's do, so it probably exaggerates differences between layers. The slab's free faces can set its gap. The melt's height is fixed by an assumed volume for each oxide, which the added thickness mostly repeats.", "note": "This is one small glass. Its step scatters from glass to glass by 0.6 to 1.2 V, depending on the layer, so only the mean of many is a prediction. A state's shares are as the DFT code divides it among the atoms, and another division would give other shares.", "zero_of_the_shifts": "The blank only adds HfO₂ to HfO₂, which should shift nothing, yet its vacuum step lies 0.26 ± 0.05 V from that of the stack with no layer, for an unknown cause. So the zero of these shifts is unsure by about that much, and those from the blank were mostly more negative than the measured ones.", "threshold_shift_of_all_cells_V": {"mean": -0.955, "standard_error": 0.077, "cells": 127, "mean_from_the_stack_with_no_layer": -0.691}, "r2SCAN": {"vacuum_step_hafnia_less_silica_eV": -0.842, "slab_gap_eV": 4.297, "highest_filled_state_shares": {"Si": 0.0, "O": 0.93, "Hf": 0.01, "Sc": 0.04, "Sr": 0.02}, "lowest_empty_state_shares": {"Si": 0.0, "O": 0.4, "Hf": 0.59, "Sc": 0.0, "Sr": 0.0}, "threshold_shift_V": -0.763, "largest_force_left_eV_per_angstrom": 0.498, "dopants": {"Sc": {"effective_coordination_number": 4.16, "oxygen_bond_angstrom": 2.036, "share_of_its_oxygens_on_Si": 0.44, "share_of_its_oxygens_on_Hf": 0.56}, "Sr": {"effective_coordination_number": 4.93, "oxygen_bond_angstrom": 2.474, "share_of_its_oxygens_on_Si": 0.41, "share_of_its_oxygens_on_Hf": 0.59}}, "Si_O_Si_bridges": 44, "oxygens_on_one_Si": 9, "O_O_bonds": 0}, "structure_from_the_learned_potentials": {"cell_angstrom": [10.5, 10.5, 29.0], "elements": "Si Si O O Si O O Si O Si Si Si O O O O Si Si O O O O Si O O O O O Si O Si O O O O O Si O Si O Si O O O O O O O O O Si O Si Si Si Si O Si O O O O O Si Si O O O O O O Si O Hf O Hf O O O O O O O O O Hf O Hf Hf O O O O O O Hf Hf O Hf Hf O O O O O O Hf Hf O Hf Hf Hf O O Hf O Hf O O Hf O Hf O O Hf Hf O Hf O O O O O O Hf O O O O Hf O Hf O O O Sc Sc O O O Sr Sr Sr Sr Sr O O Sr O O O", "tags": "01100001000110100010110101011010010101101011100000010111000111101101010122212111112121121221121211112112222111212221222222221211222111221122111111111111111111111", "positions_angstrom": [[4.136, 7.156, 6.308], [7.439, 0.454, 11.468], [7.799, 1.916, 10.778], [8.192, 3.64, 8.626], [0.783, 10.255, 5.96], [3.46, 0.611, 8.992], [5.888, 6.121, 8.526], [2.697, 6.428, 10.712], [10.328, 5.417, 7.904], [1.398, 2.364, 6.453], [1.23, 7.497, 5.879], [8.724, 9.149, 16.655], [2.22, 9.21, 10.532], [1.045, 3.868, 6.029], [2.921, 4.832, 10.626], [9.166, 0.664, 8.825], [3.33, 0.616, 7.384], [4.938, 7.411, 8.923], [3.249, 0.69, 11.759], [4.761, 0.127, 6.845], [5.477, 4.771, 10.885], [8.741, 8.048, 15.485], [5.347, 4.935, 7.504], [4.659, 1.043, 13.668], [4.253, 4.158, 8.413], [7.29, 9.113, 17.502], [7.31, 9.97, 7.06], [1.36, 6.599, 9.804], [8.882, 8.21, 10.677], [4.71, 5.647, 6.188], [8.526, 3.237, 10.174], [0.608, 2.029, 7.834], [0.932, 1.259, 5.324], [1.084, 0.858, 10.153], [3.703, 7.352, 7.866], [4.228, 5.393, 13.274], [5.804, 9.42, 7.129], [4.266, 2.551, 10.69], [8.217, 5.646, 12.26], [8.168, 1.87, 6.679], [10.484, 1.566, 9.232], [9.794, 10.191, 6.556], [7.935, 0.328, 12.99], [5.815, 0.517, 11.421], [1.278, 9.472, 13.114], [0.265, 6.257, 5.435], [1.03, 7.616, 7.508], [5.348, 8.243, 6.061], [2.071, 10.156, 6.978], [5.714, 8.797, 8.632], [7.937, 3.423, 7.052], [10.091, 2.827, 10.146], [8.584, 0.428, 7.303], [2.586, 0.288, 10.32], [4.25, 4.04, 10.088], [1.348, 8.611, 11.749], [6.418, 3.913, 6.876], [10.377, 4.962, 6.342], [2.784, 7.264, 5.451], [4.107, 7.188, 10.315], [10.251, 8.416, 11.543], [8.396, 4.511, 11.127], [6.824, 5.343, 13.085], [0.256, 6.779, 8.673], [4.752, 1.62, 12.047], [8.021, 9.596, 10.665], [2.973, 2.084, 6.755], [9.448, 7.596, 9.258], [0.846, 8.879, 5.108], [8.029, 7.084, 11.478], [8.918, 4.305, 6.097], [5.41, 4.68, 12.535], [3.547, 0.359, 23.828], [10.166, 7.356, 22.364], [6.033, 2.107, 22.064], [8.514, 5.699, 19.687], [6.03, 5.606, 22.071], [7.194, 5.759, 18.084], [7.564, 0.49, 19.272], [7.506, 3.677, 19.456], [5.556, 3.032, 12.84], [1.762, 1.148, 14.929], [0.781, 9.105, 22.072], [4.612, 5.57, 18.081], [0.779, 5.607, 22.077], [0.693, 7.247, 18.017], [9.295, 0.052, 16.176], [2.254, 2.107, 23.456], [5.944, 0.282, 18.061], [8.795, 3.855, 23.833], [8.756, 2.112, 21.868], [4.743, 9.151, 18.176], [2.331, 0.429, 19.983], [3.509, 2.114, 21.872], [9.859, 0.273, 20.248], [10.166, 3.856, 22.361], [3.537, 2.004, 19.67], [1.924, 8.625, 18.713], [0.645, 4.041, 18.53], [8.783, 2.093, 19.766], [6.031, 9.106, 22.069], [9.842, 7.376, 20.191], [1.75, 5.876, 18.97], [3.507, 9.104, 21.875], [3.544, 3.856, 23.83], [8.753, 5.606, 21.876], [2.252, 5.605, 23.461], [3.442, 9.266, 19.797], [4.861, 0.325, 20.171], [8.6, 9.086, 19.777], [2.252, 9.105, 23.459], [2.446, 2.601, 16.079], [8.795, 0.359, 23.823], [8.794, 7.356, 23.834], [7.501, 9.105, 23.457], [9.294, 5.689, 13.425], [10.169, 0.357, 22.355], [6.354, 3.855, 23.882], [3.504, 5.606, 21.874], [7.503, 2.107, 23.453], [3.544, 7.356, 23.829], [4.919, 0.357, 22.358], [6.356, 0.358, 23.882], [1.104, 3.855, 23.888], [3.488, 5.426, 19.793], [7.501, 5.605, 23.459], [3.846, 8.835, 14.502], [6.028, 3.991, 18.104], [1.106, 0.357, 23.882], [1.104, 7.358, 23.892], [6.353, 7.357, 23.885], [5.858, 7.2, 16.154], [2.692, 1.719, 17.77], [4.112, 3.416, 15.592], [4.916, 3.856, 22.357], [8.755, 9.102, 21.874], [4.404, 7.309, 20.124], [2.267, 3.61, 19.681], [0.781, 2.108, 22.069], [4.916, 7.354, 22.358], [4.762, 3.879, 20.208], [5.864, 7.351, 18.103], [7.276, 7.564, 19.759], [9.894, 3.999, 20.268], [9.685, 8.752, 17.981], [5.656, 2.392, 15.021], [2.999, 10.372, 13.858], [9.799, 5.605, 18.122], [5.199, 2.147, 18.34], [1.205, 3.994, 16.604], [6.148, 9.318, 14.6], [0.241, 7.315, 14.203], [0.779, 0.256, 18.091], [10.036, 0.635, 14.019], [3.692, 6.491, 15.306], [10.066, 2.331, 18.301], [6.736, 3.619, 16.299], [7.79, 5.71, 15.578], [2.083, 7.159, 12.081], [1.341, 7.111, 16.228], [5.964, 0.719, 16.128]]}, "structure_after_r2SCAN": {"cell_angstrom": [10.5, 10.5, 29.0], "elements": "Si Si O O Si O O Si O Si Si Si O O O O Si Si O O O O Si O O O O O Si O Si O O O O O Si O Si O Si O O O O O O O O O Si O Si Si Si Si O Si O O O O O Si Si O O O O O O Si O Hf O Hf O O O O O O O O O Hf O Hf Hf O O O O O O Hf Hf O Hf Hf O O O O O O Hf Hf O Hf Hf Hf O O Hf O Hf O O Hf O Hf O O Hf Hf O Hf O O O O O O Hf O O O O Hf O Hf O O O Sc Sc O O O Sr Sr Sr Sr Sr O O Sr O O O", "tags": "01100001000110100010110101011010010101101011100000010111000111101101010122212111112121121221121211112112222111212221222222221211222111221122111111111111111111111", "positions_angstrom": [[4.136, 7.156, 6.308], [7.525, 0.536, 11.545], [7.72, 1.906, 10.664], [8.192, 3.64, 8.626], [0.783, 10.255, 5.96], [3.46, 0.611, 8.992], [5.888, 6.121, 8.526], [2.724, 6.385, 10.648], [10.328, 5.417, 7.904], [1.398, 2.364, 6.453], [1.23, 7.497, 5.879], [9.354, 8.878, 16.266], [2.228, 9.165, 10.436], [1.045, 3.868, 6.029], [2.95, 4.798, 10.614], [9.166, 0.664, 8.825], [3.33, 0.616, 7.384], [4.938, 7.411, 8.923], [3.377, 0.575, 11.712], [4.761, 0.127, 6.845], [5.523, 4.758, 10.869], [9.306, 7.789, 15.097], [5.347, 4.935, 7.504], [4.386, 1.482, 13.703], [4.253, 4.158, 8.413], [7.964, 8.807, 17.173], [7.31, 9.97, 7.06], [1.375, 6.544, 9.772], [8.957, 8.253, 10.719], [4.71, 5.647, 6.188], [8.511, 3.212, 10.14], [0.608, 2.029, 7.834], [0.932, 1.259, 5.324], [1.123, 0.868, 10.181], [3.703, 7.352, 7.866], [4.318, 4.972, 13.328], [5.804, 9.42, 7.129], [4.28, 2.551, 10.729], [8.313, 5.626, 12.155], [8.168, 1.87, 6.679], [10.505, 1.54, 9.238], [9.794, 10.191, 6.556], [8.175, 0.611, 13.007], [5.896, 0.468, 11.685], [1.523, 9.392, 13.094], [0.265, 6.257, 5.435], [1.03, 7.616, 7.508], [5.348, 8.243, 6.061], [2.071, 10.156, 6.978], [5.714, 8.797, 8.632], [7.937, 3.423, 7.052], [10.075, 2.785, 10.162], [8.584, 0.428, 7.303], [2.622, 0.243, 10.316], [4.292, 4.032, 10.092], [1.442, 8.589, 11.721], [6.418, 3.913, 6.876], [10.377, 4.962, 6.342], [2.784, 7.264, 5.451], [4.13, 7.165, 10.308], [10.343, 8.449, 11.546], [8.358, 4.542, 10.981], [6.945, 5.345, 13.029], [0.256, 6.779, 8.673], [4.811, 1.668, 12.067], [8.091, 9.636, 10.787], [2.973, 2.084, 6.755], [9.479, 7.624, 9.285], [0.846, 8.879, 5.108], [8.102, 7.13, 11.52], [8.918, 4.305, 6.097], [5.592, 4.531, 12.515], [4.346, 0.098, 23.317], [10.966, 7.096, 21.853], [6.832, 1.846, 21.553], [9.306, 5.317, 19.182], [6.829, 5.345, 21.56], [7.883, 5.443, 17.699], [8.306, 0.225, 18.827], [8.23, 3.332, 18.943], [5.972, 2.912, 12.658], [2.224, 0.772, 15.074], [1.58, 8.844, 21.561], [5.356, 5.316, 17.646], [1.578, 5.346, 21.566], [1.357, 6.955, 17.733], [9.76, -0.158, 15.826], [3.053, 1.847, 22.945], [6.636, 0.006, 17.687], [9.594, 3.595, 23.322], [9.555, 1.851, 21.358], [5.415, 8.877, 17.707], [3.107, 0.224, 19.228], [4.308, 1.853, 21.361], [10.651, 0.012, 19.728], [10.965, 3.596, 21.85], [4.209, 1.846, 19.2], [2.578, 8.264, 18.521], [1.55, 3.637, 17.9], [9.58, 1.826, 19.233], [6.83, 8.845, 21.558], [10.652, 7.06, 19.665], [2.661, 5.482, 18.09], [4.306, 8.844, 21.364], [4.344, 3.595, 23.32], [9.552, 5.345, 21.365], [3.052, 5.344, 22.95], [4.171, 9.015, 19.323], [5.602, 0.077, 19.71], [9.346, 8.849, 19.294], [3.051, 8.844, 22.948], [3.259, 2.52, 15.439], [9.594, 0.098, 23.312], [9.593, 7.096, 23.323], [8.301, 8.844, 22.946], [9.54, 5.492, 13.142], [10.969, 0.096, 21.845], [7.153, 3.594, 23.371], [4.303, 5.345, 21.363], [8.302, 1.847, 22.942], [4.343, 7.095, 23.318], [5.718, 0.096, 21.847], [7.155, 0.098, 23.371], [1.903, 3.594, 23.377], [4.199, 5.168, 19.306], [8.3, 5.344, 22.948], [4.433, 8.671, 14.182], [6.675, 3.668, 17.603], [1.906, 0.097, 23.371], [1.903, 7.098, 23.381], [7.152, 7.096, 23.374], [6.504, 6.938, 15.843], [3.091, 2.121, 17.364], [5.13, 3.229, 15.772], [5.715, 3.595, 21.846], [9.555, 8.842, 21.363], [5.212, 7.054, 19.634], [2.964, 3.461, 19.448], [1.581, 1.848, 21.558], [5.715, 7.094, 21.847], [5.524, 3.655, 19.683], [6.594, 7.065, 17.821], [8.082, 7.274, 19.349], [10.703, 3.694, 19.716], [10.393, 8.513, 17.515], [6.447, 2.122, 14.761], [3.337, 10.132, 13.78], [10.568, 5.25, 17.598], [5.82, 1.83, 17.891], [1.933, 3.888, 15.796], [6.757, 8.865, 14.348], [0.776, 6.808, 14.027], [1.55, 0.006, 17.374], [10.462, 0.764, 13.888], [4.198, 6.318, 15.323], [10.778, 2.067, 17.698], [7.688, 3.186, 15.924], [8.388, 5.449, 15.331], [2.166, 7.117, 12.011], [1.921, 7.233, 15.923], [6.532, 0.378, 15.72]]}, "run_times": ["melt and quench of 2 cells with the learned potential PET-MAD, 64 runs (161 atoms): 1,983 to 5,101 s each on 4 vCPUs (AMD EPYC, Intel Xeon).", "r²SCAN relaxation, 127 runs (161 atoms): 94 to 748 s each on 16 vCPUs (AMD EPYC, Intel Xeon).", "HSE06 single point, 4 runs (161 atoms): 388 to 964 s each on 16 vCPUs (AMD EPYC, Intel Xeon)."]}